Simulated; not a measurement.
{"series": "Selective deposition: Ru(tmm)(CO)₃ [tricarbonyl(trimethylenemethane)ruthenium], after each inhibitor, on two surfaces. The first is amorphous Si₃N₄ with 4.3 NH₂ and 4.3 NH per nm², and the second is amorphous SiO₂ with 4.1 OH per nm²", "what_changes": "the inhibitor", "about": "These values are gathered from the members' own records, and the series may have further members that aren't given here. A pair of members is compared in the methods that have both. The methods disagree on it if two put it in opposite orders, each by more than any stated margin, and it's otherwise too close to tell if one is within that margin. Signs are counted likewise. A percentage is null where the mean size is within the margin. Agreement between methods doesn't show that they're right.", "quantities": [{"quantity": "the inhibitor's binding energy on the first clean surface less that on the second, in eV, which is negative where the first binds it more strongly", "methods_and_checks": ["Plane-wave PAW DFT, on periodic slabs. Learned potentials quenched any glass and proposed the poses and paths, and r²SCAN+rVV10 refined the lowest, so it gives the structures, bond lengths and charges. The other functionals' energies are single points on those structures, with hybrids only where the slab has a gap. A lower pose or path may exist, and only a few sorts of first reaction were searched. This method's transition states missed our check against measurements: r²SCAN+rVV10 put 18 of 19, mostly of small molecules on silicon and metals, lower against the gas than experiments do, and was off by 0.38 eV on average (76% of their mean size, or 3.7 decades in a rate at 250 °C), and rev-vdW-DF2 by 0.30 eV (59%). A second check judged r²SCAN+rVV10's mean errors by pass marks that we fixed beforehand. Its measurements are mostly of small molecules, and its desorptions mostly of weakly bound ones, near 200 K. The 55 free-energy barriers to desorption from metals were 22% off, mostly too high, which passes, but is no better than guessing one value for all (rev-vdW-DF2 was 30% off, mostly too low, and misses). Without Au and Ag r²SCAN+rVV10's error is 32%, which would miss. The 31 on bare oxides and graphite were 18% off, which passes (rev-vdW-DF2 was 29% off, and misses). The 20 prefactors of desorption were 1.5 decades off, mostly too high, which only just passes, but is no better than guessing one value for all. The 16 free-energy barriers to a first reaction on metals were 26% off, mostly too low, which misses (rev-vdW-DF2 was 26% off, mostly too low, and misses). The 14 free-energy barriers to a layer's decomposition on metals were 51% off, mostly too high, which misses, and is no better than guessing one value for all (rev-vdW-DF2 was 50% off, and misses). The worst was four times too high, in a perfect layer that left its fragments no free site, and 3 more layers gave no value. The 10 chances that a precursor reacts at a collision were 4.2 decades off, too high in 8, which misses, and is no better than guessing one value for all (rev-vdW-DF2 was 4.0 decades off, too high in 8, and misses). About half of those references are our estimates from the dose that saturates a face, whereas the calculation is for its best site. The 12 chances that H₂ or CH₄ reacts at a collision with a metal were 1.6 decades off, too high in 12, which passes (rev-vdW-DF2 was 1.0 decades off, too high in 10, and passes). The 43 full layers' densities were 27% off, which misses. On metals the outcome was right for 42 of 43 molecules that react on heating, and 18 of 27 that leave whole, which misses. Another 5 of its slowest cases hadn't ended. No rate was checked for a precursor of Mo, Ru or Hf, on a native oxide, or for any precursor on a layer. These are calculated steps on ideal slabs, and no forecast of whether or where a film grows, even where the methods agree. A rule that we built on such steps called 22 of 50 published cases of selective deposition rightly (44%), where always saying “no selectivity” gets 25."], "members": [{"member": "AcOH [acetic acid]", "r²SCAN+rVV10": 0.08, "rev-vdW-DF2": 0.11, "optB88-vdW": 0.14, "HSE06-D3(BJ)": 0.07, "ωB97M-V": 0.11}, {"member": "Hacac [acetylacetone (enol)]", "r²SCAN+rVV10": 0.43, "rev-vdW-DF2": 0.4, "optB88-vdW": 0.48, "HSE06-D3(BJ)": 0.43, "ωB97M-V": 0.38}, {"member": "Si(nPr)(OMe)₃ [trimethoxy(propyl)silane]", "r²SCAN+rVV10": 0.5, "rev-vdW-DF2": 0.55, "optB88-vdW": 0.6, "HSE06-D3(BJ)": 0.57, "ωB97M-V": 0.45}, {"member": "SiMe₃(NMe₂) [(dimethylamino)trimethylsilane]", "r²SCAN+rVV10": 0.37, "rev-vdW-DF2": 0.43, "optB88-vdW": 0.45, "HSE06-D3(BJ)": 0.42, "ωB97M-V": 0.27}, {"member": "butanal", "r²SCAN+rVV10": 0.47, "rev-vdW-DF2": 0.51, "optB88-vdW": 0.56, "HSE06-D3(BJ)": 0.49, "ωB97M-V": 0.44}], "agreement": {"margin": 0.05, "all methods": {"on_each_member's_sign": {"agree": 5, "disagree": 0}, "on_each_pair's_order": {"agree": 7, "disagree": 0, "too_close_to_tell": 3}}, "rev-vdW-DF2 against r²SCAN+rVV10": {"on_each_member's_sign": {"agree": 5, "disagree": 0}, "on_each_pair's_order": {"agree": 7, "disagree": 0, "too_close_to_tell": 3}, "mean_difference": 0.03, "mean_absolute_difference_as_percent_of_the_mean_size": 11.4, "mean_absolute_difference_in_changes_between_members_as_percent_of_their_mean_size": 21.3}, "optB88-vdW against r²SCAN+rVV10": {"on_each_member's_sign": {"agree": 5, "disagree": 0}, "on_each_pair's_order": {"agree": 7, "disagree": 0, "too_close_to_tell": 3}, "mean_difference": 0.076, "mean_absolute_difference_as_percent_of_the_mean_size": 20.5, "mean_absolute_difference_in_changes_between_members_as_percent_of_their_mean_size": 13.8}, "HSE06-D3(BJ) against r²SCAN+rVV10": {"on_each_member's_sign": {"agree": 5, "disagree": 0}, "on_each_pair's_order": {"agree": 7, "disagree": 0, "too_close_to_tell": 3}, "mean_difference": 0.026, "mean_absolute_difference_as_percent_of_the_mean_size": 8.1, "mean_absolute_difference_in_changes_between_members_as_percent_of_their_mean_size": 22.3}, "ωB97M-V against r²SCAN+rVV10": {"on_each_member's_sign": {"agree": 5, "disagree": 0}, "on_each_pair's_order": {"agree": 8, "disagree": 0, "too_close_to_tell": 2}, "mean_difference": -0.04, "mean_absolute_difference_as_percent_of_the_mean_size": 14.1, "mean_absolute_difference_in_changes_between_members_as_percent_of_their_mean_size": 29.8}}}]}